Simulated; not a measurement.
{"material": "anatase TiO₂ with 1 S for O in 8 formula units, stress-free", "wanted": "its permittivity, soft modes and gap, as a capacitor's dielectric", "series": ["anatase TiO₂ with n times 1 S for O, in the lowest arrangement found, stress-free: the share changes", "anatase TiO₂ with n times 1 S for O, with its cations in a quasi-random order, stress-free: the share changes"], "method": "Plane-wave PAW DFT in VASP 6.6.1 (a patched build, r10), at 0 K and without spin, in a neutral periodic cell, Ti₈O₁₅S. It has a cutoff of 600 eV, mostly the GW potentials, a correction for Pulay stress, and 8 k-points, moved a quarter of a step off Γ. The learned potential PET-MAD searched for distortions from 34 shaken starts, and PBEsol relaxed its lowest minimum. Each functional relaxed the atoms and the lattice itself, and went on downhill wherever a vibration at Γ was unstable, alone or with a strain, whose stiffness was taken from the learned potential. So only distortions with this cell's period were tried. Force constants are by central differences: along all 69 directions in PBEsol, and along the soft and polar ones (16 in r²SCAN+rVV10 and 21 in the LDA) in the others, with PBEsol's between the rest. Optical permittivities and Born charges are by perturbation theory, which VASP doesn't have for meta-GGAs. So each permittivity that is labelled r²SCAN+rVV10 has that functional's structure and forces, but PBEsol's optical part and Born charges on that structure. For fields of 1 MV/cm, the atoms are relaxed at fixed strain under the field's forces on their zero-field Born charges, with the symmetry that the field leaves. Gaps are on a finer mesh through Γ. A hybrid's is for the r²SCAN+rVV10 structure, as PBEsol's gap there plus the hybrid's change from it on a coarse mesh. The dielectric-dependent hybrid is PBE0 with its share of exact exchange set to 1 over PBEsol's mean optical permittivity there.", "definitions": "Permittivities are relative and at fixed strain, for one domain with classical ions at 0 K, and have no part from moving walls, hopping defects or carriers. a, b and c are the conventional axes of the ideal anatase structure, as this cell deforms them. Where it shears them, values along a, b and c are along the three perpendicular directions that lie nearest to them. A mean is a third of the trace. A numerical range is for every force constant being 0.1 eV/Å² stiffer or softer, and a permittivity is given as over a value where a direction that carries a dipole is too flat to resolve. The permittivity between two fields is the change in electric displacement over the change in field, each applied to the relaxed cell. An axis's soft mode is the lowest transverse vibration that gives at least a tenth of the ions' permittivity along it, or else the one that gives most. Where several give about a tenth, a slight change in the forces can change which that is. A negative frequency is an imaginary one. A polar distortion is one that allows a polarisation which the ions on their ideal sites wouldn't, and may be only a dopant's off-centring. Shifts are from the nearest ideal sites, less the anions' mean shift. Their polarisation has no part from the electrons, and includes that of the atoms that move around a dopant or vacancy, which isn't ferroelectricity. Space groups hold within 0.012 Å, and coordinations are Hoppe's effective ones. A cell's framework is the bonds of the cations on Ti's sites, up to 1.3 times each one's mean length. The cell counts as its phase while it keeps most of the ideal framework's bonds, gains few others, and keeps roughly its shape, so it may be tilted, distorted, or rebuilt around a dopant.", "known_errors": ["Against measurements, where the first method is judged by marks that were set beforehand. In these checks alone, a cell with any polar distortion counts as having a 1/ε of 0, since none of the measured crystals is ferroelectric.", "1/ε of rutile, anatase, SnO₂ and GeO₂ at room temperature, in r²SCAN+rVV10, PBEsol and the LDA: 7 values are off by a mean 27%, 31% and 21%, or with signs −23%, −31% and −19% (mark 20%). That misses.", "1/ε of rutile, titanates and BaZrO₃ under 50 K, in r²SCAN+rVV10, PBEsol and the LDA: 6 values are off by a mean 32%, 49% and 31%, or with signs −27%, −49% and −2.7% (mark 20%). That misses.", "1/ε between undoped oxides or their axes, in r²SCAN+rVV10, PBEsol and the LDA: 20 changes are off by 23%, 24% and 26% of their mean size (mark 50%); the sign is right in 20, 20 and 20 of 20 (mark 80%). That passes. Scored again afterwards, with each polar cell's own permittivity: 20 changes are off by 24%, 26% and 26% of their mean size; the sign is right in 20, 19 and 20 of 20.", "1/ε with doping or alloying, in rutile, perovskites and MgO, where Al in rutile has only a sign, in r²SCAN+rVV10, PBEsol and the LDA: 7 changes are off by 132%, 122% and 136% of their mean size (mark 50%); the sign is right in 8, 5 and 7 of 10 (mark 80%). That misses. Scored again afterwards, with each polar cell's own permittivity: 7 changes are off by 62%, 72% and 63% of their mean size; the sign is right in 8, 6 and 7 of 10.", "SrTiO₃'s permittivity between ±1 MV/cm at room temperature, from a fit that is probably extrapolated, and which of two directions in rutile a field lowers more, in r²SCAN+rVV10, PBEsol and the LDA: 1 value is off by 39%, 54% and 17%, or with signs 39%, 54% and 17% (mark 30%); the sign is right in 1, 1 and 1 of 1 (mark 100%). That misses.", "Undoped oxides' soft modes at room temperature, in r²SCAN+rVV10, PBEsol and the LDA: 11 values are off by a mean 17%, 27% and 15%, or with signs −14%, −27% and −9% (mark 15%). That misses.", "Undoped oxides' lattice constants at room temperature, in r²SCAN+rVV10, PBEsol and the LDA: 12 values are off by a mean 0.2%, 0.3% and 1.2%, or with signs −0.2%, −0.3% and −1.2% (mark 0.5%). That passes.", "Undoped oxides' optical permittivity, which for the first method is PBEsol's on its structure, in r²SCAN+rVV10, PBEsol and the LDA: 7 values are off by a mean 15%, 16% and 15%, or with signs 15%, 16% and 15% (mark 10%). That misses.", "Undoped oxides' gaps, mostly optical ones, in HSE06, the dielectric-dependent hybrid, r²SCAN+rVV10, PBEsol and the LDA: 18 values are off by a mean 8%, 6%, 29%, 42% and 40%, or with signs −2.6%, 3.0%, −29%, −42% and −40% (mark 10%); 11 changes are off by 38%, 20%, 38%, 48% and 43% of their mean size (mark 50%); the sign is right in 10, 11, 10, 9 and 10 of 11 (mark 80%). That passes.", "A ferroelectric cell's permittivity is that of one frozen domain. So a dopant or strain that makes it more polar can lower it here, and yet raise it at room temperature, by bringing the Curie point nearer. No such permittivity has a check against measurements.", "A finer k-mesh moved a soft mode's force constant by up to 0.1 eV/Å² in rutile, anatase and SrTiO₃, which is about 3% of a permittivity of 100, and 30% of one of 1,000. Equivalent axes can differ by as much. Four cases were repeated whole on finer meshes, which moved their gaps by under 1%.", "In the first 63 repeats in Quantum ESPRESSO, with other potentials, PBEsol's 1/ε differed by a median 3%. Soft crystals differed more: KTaO₃'s permittivity was about 330 here and 2,500 there, and BaO's 109 and 75.", "A doped cell is one arrangement, and not an average over them. So the arrangement, and the cell's shape, can decide the sign of a change, and of a trend with the share.", "The learned potential slightly favours polar forms. Of the first 135 cells that were searched again from another seed, two ended lower, by 1 and 4 meV per formula unit. "], "doubts": ["Some of these results are doubtful; see the notes after them."], "static_permittivity_along_a_b_c": {"r²SCAN+rVV10": [43.5, 82.5, 32.7], "PBEsol": [46.7, 87.8, 34.7], "LDA": [39.7, 178, 28.1]}, "mean_static_permittivity": {"r²SCAN+rVV10": 52.9, "PBEsol": 56.4, "LDA": 82.1}, "principal_static_permittivities": {"r²SCAN+rVV10": [30.7, 43.5, 84.5], "PBEsol": [32.4, 46.7, 90.0], "LDA": [28.0, 39.8, 178]}, "optical_permittivity_along_a_b_c": {"PBEsol on the r²SCAN+rVV10 structure": [6.9, 7.57, 6.77], "PBEsol": [6.88, 7.54, 6.76], "LDA": [7.01, 7.82, 6.85]}, "along b (the most polarisable axis in PBEsol)": {"static_permittivity's_numerical_range": {"r²SCAN+rVV10": [78.5, 87.9], "PBEsol": [83.1, 94.3], "LDA": [141, 279]}, "permittivity_between_fields_of_±1_MV_per_cm": {"r²SCAN+rVV10": 79.0, "PBEsol": 82.3, "LDA": 94.0}, "polarisation_gained_in_each_field_uC_per_cm2": {"r²SCAN+rVV10": [6.76, 7.06], "PBEsol": [6.95, 7.44], "LDA": [8.23, 8.23]}, "energy_stored_in_each_field_J_per_cm3": {"r²SCAN+rVV10": [3.27, 3.52], "PBEsol": [3.32, 3.66], "LDA": [3.39, 3.39]}}, "soft_mode_along_a_b_c_per_cm": {"r²SCAN+rVV10": [156, 60, 125], "PBEsol": [147, 58, 313], "LDA": [257, 44, 329]}, "its_share_of_the_ions'_permittivity": {"r²SCAN+rVV10": [0.11, 0.2, 0.1], "PBEsol": [0.14, 0.21, 0.21], "LDA": [0.25, 0.74, 0.41]}, "the_cell's_lowest_and_highest_optical_vibration_per_cm": {"PBEsol": [58, 789]}, "gap_eV": {"r²SCAN+rVV10": 1.85, "PBEsol": 1.52, "LDA": 1.52, "HSE06": 2.8, "dielectric-dependent hybrid": 2.65}, "dielectric-dependent_hybrid's_share_of_exact_exchange": 0.141, "space_group": {"r²SCAN+rVV10": "P1, with a polar distortion", "PBEsol": "P1, with a polar distortion", "LDA": "Cm, with a polar distortion"}, "a_b_c_A": {"r²SCAN+rVV10": [3.778, 3.849, 9.66], "PBEsol": [3.777, 3.839, 9.674], "LDA": [3.744, 3.784, 9.637]}, "angles_deg": {"r²SCAN+rVV10": [90.1, 91.0, 90.2], "PBEsol": [90.1, 91.0, 90.2], "LDA": [90.0, 91.4, 90.0]}, "volume_per_formula_unit_A3": {"r²SCAN+rVV10": 35.12, "PBEsol": 35.07, "LDA": 34.13}, "mean_polar_shift_of_Ti_along_a_b_c_A": {"r²SCAN+rVV10": [0.074, 0.018, -0.001], "PBEsol": [0.075, 0.02, 0.001], "LDA": [0.076, 0.0, -0.003]}, "polarisation_of_the_ions'_shifts_by_formal_charges_uC_per_cm2": {"r²SCAN+rVV10": 13.9, "PBEsol": 14.2, "LDA": 14.2}, "what_explains_them_in_r²SCAN+rVV10": {"by_element": {"Ti": {"mean_bond_A": 1.955, "shortest_bond_A": 1.833, "coordination": 5.6, "largest_shift_A": 0.19, "mean_PBEsol_born_charge_along_a_b_c_e": [6.1, 6.2, 5.68]}, "O": {"largest_shift_A": 0.37, "mean_PBEsol_born_charge_along_a_b_c_e": [-3.22, -3.08, -2.92]}, "S": {"largest_shift_A": 0.81, "mean_PBEsol_born_charge_along_a_b_c_e": [-0.47, -3.43, -1.6]}}, "framework's_bonds": {"ideal": 48, "lost": 0, "new": 0}, "valence_edge": {"over_the_mean_potential_at_the_oxygen_cores_eV": 123.06, "elements'_shares": {"O": 0.43, "S": 0.38, "Ti": 0.19}}, "conduction_edge": {"over_the_mean_potential_at_the_oxygen_cores_eV": 124.91, "elements'_shares": {"Ti": 0.97}}}, "changes": {"from": "anatase TiO₂, stress-free", "1000 over the mean static permittivity": {"r²SCAN+rVV10": -2.1, "PBEsol": -1.6, "LDA": -10.2, "methods_agree_on_the_sign": "yes"}, "the permittivity between fields of ±1 MV/cm along the most polarisable axis": {"r²SCAN+rVV10": 21.7, "PBEsol": 19.7, "LDA": 40.9, "methods_agree_on_the_sign": "yes"}, "the gap, in eV": {"r²SCAN+rVV10": -0.7, "PBEsol": -0.62, "LDA": -0.59, "HSE06": -0.89, "dielectric-dependent hybrid": -0.85, "methods_agree_on_the_sign": "yes"}}, "r²SCAN+rVV10_structure": {"cell_A": [[3.773, 3.844, -0.035], [3.783, -3.854, -0.029], [0.08, 0.004, -9.66]], "fractional_positions": {"Ti": "0.0265 0.5009 0.5059; 0.5237 0.0007 0.5074; 0.2400 0.2791 0.2422; 0.9943 0.0023 0.9954; 0.2519 0.7568 0.7566; 0.7516 0.2577 0.7524; 0.7746 0.7449 0.2448; 0.5024 0.4971 0.9956", "O": "0.9988 0.5015 0.2998; 0.0076 0.5005 0.7140; 0.0040 0.0033 0.7938; 0.2269 0.2695 0.0388; 0.2714 0.2759 0.4576; 0.5087 0.0044 0.7101; 0.9414 0.0341 0.1988; 0.2575 0.7575 0.5573; 0.2619 0.7630 0.9620; 0.5049 0.5055 0.7939; 0.7588 0.2644 0.5450; 0.7684 0.7280 0.0392; 0.7733 0.7785 0.4565; 0.7326 0.2341 0.9525; 0.5305 0.4465 0.1996", "S": "0.3883 0.8938 0.2808"}}, "notes_on_the_results": {"doubts": ["In the LDA a vibration that carries a dipole is so soft that the static permittivity along b (the most polarisable axis in PBEsol) is uncertain by more than 20%.", "The functionals end in different space groups, which adds to their differences.", "In r²SCAN+rVV10, PBEsol and the LDA the cell is polar, so its permittivity may be a frozen ferroelectric's, and far from that at room temperature."]}, "run_times": ["a search with the learned potential PET-MAD (24 atoms): 138 s on 16 vCPUs (Intel Xeon).", "PBEsol relaxation in VASP, 3 runs (24 atoms): 187 to 1,210 s each on 16 vCPUs (AMD EPYC, Intel Xeon).", "PBEsol forces on displaced atoms in VASP, 6 runs (24 atoms): 955 to 1,323 s each on 16 vCPUs (AMD EPYC).", "r²SCAN+rVV10 relaxation in VASP (24 atoms): 1,248 s on 16 vCPUs (AMD EPYC).", "PBEsol permittivity and Born charges by perturbation theory in VASP, 2 runs (24 atoms): 537 to 571 s each on 16 vCPUs (AMD EPYC).", "r²SCAN+rVV10 forces on displaced atoms in VASP, 5 runs (24 atoms): 641 to 1,026 s each on 16 vCPUs (AMD EPYC).", "r²SCAN+rVV10 relaxation under constant forces in VASP, 2 runs (24 atoms): 1,084 to 1,131 s each on 16 vCPUs (AMD EPYC).", "r²SCAN+rVV10 levels on a fine mesh in VASP (24 atoms): 531 s on 16 vCPUs (AMD EPYC).", "PBEsol relaxation under constant forces in VASP, 2 runs (24 atoms): 234 to 238 s each on 16 vCPUs (AMD EPYC).", "PBEsol levels on a fine mesh in VASP, 2 runs (24 atoms): 195 to 322 s each on 16 vCPUs (AMD EPYC, Intel Xeon).", "LDA relaxation in VASP (24 atoms): 440 s on 16 vCPUs (AMD EPYC).", "LDA forces on displaced atoms in VASP, 2 runs (24 atoms): 346 to 658 s each on 16 vCPUs (AMD EPYC).", "LDA permittivity and Born charges by perturbation theory in VASP (24 atoms): 497 s on 16 vCPUs (AMD EPYC).", "LDA relaxation under constant forces in VASP (24 atoms): 288 s on 16 vCPUs (AMD EPYC).", "LDA levels on a fine mesh in VASP (24 atoms): 232 s on 16 vCPUs (AMD EPYC).", "HSE06 single point in VASP (24 atoms): 612 s on 32 vCPUs (Intel Xeon).", "dielectric-dependent hybrid single point in VASP (24 atoms): 543 s on 32 vCPUs (AMD EPYC)."]}